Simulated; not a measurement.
{"formula": "LuPO4", "space_group": "I4_1/amd", "property": "relaxed structure and ground state", "method": {"name": "vdW-DF-cx", "program": "VASP 6.6.1", "in_general": "The crystal is relaxed with density functional theory in VASP, a plane-wave PAW code, using vdW-DF-cx, a nonlocal van der Waals functional, with spin. DFT starts from a learned potential's guess (PET-MAD or PET-OMat) where that lies near the starting structure, and from the starting structure too where the guess goes far. A few collinear magnetic orders are tried wherever a moment survives, and the relaxation keeps the starting symmetry unless such an order lowers it. All this is at 0 K, for perfectly ordered crystals, without zero-point energy, spin–orbit coupling or a Hubbard U. VASP gives the energies, forces and stresses, and our own optimiser moves the atoms and the cell, with the stress corrected for the finite cutoff."}, "structure": {"origin_choice": 2, "cell": {"a": 6.8, "c": 5.964}, "sites": [["Lu", "4a", 0, 0.75, 0.125], ["P", "4b", 0, 0.25, 0.375], ["O", "16h", 0, 0.0726, 0.2118]], "relaxed_in": "vdW-DF-cx", "starting_structure": "a measured one from the Crystallography Open Database", "before_relaxation": {"space_group": "I4_1/amd", "origin_choice": 2, "cell": {"a": 6.79, "c": 5.956}, "sites": [["Lu", "4a", 0, 0.75, 0.125], ["P", "4b", 0, 0.25, 0.375], ["O", "16h", 0, 0.0723, 0.2163]]}}, "values": {"volume_Å3_per_atom": 11.49, "density_g_per_cm3": 6.5, "formation_energy_eV_per_atom": -3.091, "band_gap_eV": 6.05, "least_direct_gap_eV": 6.05, "magnetic_order": "none"}, "measured": ["Measured at 298 K: a = 6.790 Å and c = 5.956 Å (Patwe et al., American Mineralogist, 2009; COD 9013507). The relaxed volume is 0.4% larger. In the measured cell, the relaxed fractional coordinates put every atom within 0.03 Å of its measured place."], "notes_on_the_results": {"notes": ["Relaxed LuPO₄: space group I4_1/amd, 12 atoms in the primitive cell, 11.49 Å³ per atom, 6.50 g/cm³", "Neighbours: Lu has 8 O (4 at 2.25 and 4 at 2.34 Å) [distorted LuO₈ triangular dodecahedron]. P has 4 O at 1.55 Å. O has 1 P at 1.55 Å and 2 Lu at 2.25 and 2.34 Å. The shortest Lu–Lu distance is 3.71 Å.", "Formation energy: −3.091 eV per atom, from hcp Lu (space group P6_3/mmc), black P (space group Cmce; measured enthalpies usually start from red P or else from white P, which lies higher) and O₂ molecules.", "Magnetism: no moments survive from a start with parallel spins.", "Band gap (vdW-DF-cx): 6.05 eV, direct, at Γ."]}, "run_times": {"this_calculation": ["VASP, vdW-DF-cx single point, 2 runs (12 atoms): 63 s (32 k-points, spin-polarised, light settings) and 67 s (144 k-points) on 16 vCPUs (AMD EPYC).", "The learned potential PET-OMat, finite-difference Hessian to precondition DFT's relaxation (12 atoms): 8 s on 4 vCPUs (Intel Xeon).", "VASP, vdW-DF-cx relaxation (12 atoms, 32 k-points, 3 steps): 89 s on 16 vCPUs (AMD EPYC).", "VASP, vdW-DF-cx single point with band energies (12 atoms, 4×4×4 k-mesh, bands at 53 k-points): 63 s on 16 vCPUs (AMD EPYC).", "Together these used 76 vCPU-minutes."]}}